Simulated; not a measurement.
{"formula": "Rb4U3O10", "space_group": "Cmmm", "property": "effective masses", "method": {"name": "r²SCAN+U without spin–orbit coupling or phonons, as the bare bands' conductivity masses, averaged over each edge's carriers at 300 K", "program": "The DFT code and BoltzTraP2 26.3.1"}, "notes": ["A carrier's mass is the harmonic mean over directions.", "The distance to the next band is the least at one k-point, among the states within 0.1 eV of the edge.", "A density-of-states mass is that of one band with both spins which would hold as many carriers.", "The moments are held in their order, which a real crystal may have lost at 300 K. Another order, even of nearly the same energy, can halve or double a heavy mass.", "Values are capped at 50 mₑ. A heavier mass is only rough, and the interpolation's noise can make it far too light.", "These masses can depend strongly on the U, and with the same U two codes differed by a quarter in one of our tests. Real carriers in such a crystal may hop as small polarons, which are left out.", "In reality an actinide's 5f bands are much changed by spin–orbit coupling and by correlation, which are left out, so the figures for any edge that is made of them are only a rough guide.", "Coordinates of k are in the reciprocal axes of the conventional cell.", "The remaining notes are on the crystal's structure and ground state.", "The ground state's moments on uranium are the spins alone, without the orbital moments that spin–orbit coupling brings. The real moments on uranium, and their order, may be quite different, or they may vanish.", "In our tests on UO₂, CeO₂ and CeF₃, the gap in r²SCAN+U was about 1 to 3 eV too narrow (against the measured gaps in Chen and Kaltsoyannis, J. Phys. Chem. C 126, 11426, 2022; Lukens et al., Chemical Science, 2023; and Itoh et al., Journal of Luminescence, 2009).", "With spin–orbit coupling a gap in r²SCAN+U is usually too narrow, so it needn't be nearer the real one than the gap without.", "r²SCAN+U can choose the wrong magnetic order, or give one to a crystal that really has none.", "With a U, an order of the f orbitals can distort a crystal far more than it really does."], "caution": "Some of these results are doubtful; see the notes after them.", "structure": {"cell": {"a": 6.141, "b": 31.388, "c": 6.142}, "sites": [["Rb", "4i", 0, 0.2922, 0], ["Rb", "4i", 0, 0.4307, 0], ["Rb", "4j", 0, 0.0693, 0.5], ["Rb", "4j", 0, 0.2076, 0.5], ["U", "2a", 0, 0, 0], ["U", "2c", 0.5, 0, 0.5], ["U", "4i", 0, 0.1381, 0], ["U", "4j", 0, 0.3623, 0.5], ["O", "4i", 0, 0.0679, 0], ["O", "4i", 0, 0.2007, 0], ["O", "4j", 0, 0.3002, 0.5], ["O", "4j", 0, 0.4296, 0.5], ["O", "8o", 0.2524, 0, 0.2524], ["O", "16r", 0.245, 0.363, 0.2552]], "relaxed_in": "r²SCAN+U (U = 1 eV on uranium)", "starting_structure": "a calculated one from the Alexandria database"}, "values": {"electron_mass_mₑ": "over 50", "electron_masses_by_direction_mₑ": {"along a": "over 50", "along c": "over 50", "along b": "over 50"}, "electron_density_of_states_mass_mₑ": 28, "effective_density_of_conduction_states_at_300_K_per_cm3": 3.6e+21, "conduction_bottom_at": "zone-boundary point k = (0, 1, 0)", "distance_to_the_next_conduction_band_of_its_spin_eV": 0.0, "distance_to_the_conduction_bottom_of_the_other_spin_eV": 0.03, "hole_mass_mₑ": "over 50", "hole_masses_by_direction_mₑ": {"along c": "over 50", "along a": "over 50", "along b": "over 50"}, "hole_density_of_states_mass_mₑ": 23, "effective_density_of_valence_states_at_300_K_per_cm3": 2.8e+21, "valence_top_at": "zone-boundary point k = (0.5, 0.5, 0.5)", "distance_to_the_next_valence_band_of_its_spin_eV": 0.0, "distance_to_the_valence_top_of_the_other_spin_eV": 0.47}, "ground_state": {"method": "r²SCAN+U", "program": "dft", "energy_above_hull_meV_per_atom": 20, "magnetic_order": "ferrimagnetic"}, "notes_on_the_results": {"notes": ["Electrons, whose edge lies at the zone-boundary point k = (0, 1, 0): 2100 mₑ along a, 2200 along c and 58000 along b, with a harmonic mean of 3100. Their density-of-states mass, that of one band with both spins which would hold as many carriers as all their valleys do, is 27.6 mₑ. Two bands of one spin meet at the edge, to within 5 meV. The other spin's edge lies about 0.03 eV higher.", "Holes, whose edge lies at the zone-boundary point k = (0.5, 0.5, 0.5): 1900 mₑ along c, 2000 along a and over 100000 along b, with a harmonic mean of 2900. Their density-of-states mass, that of one band with both spins which would hold as many carriers as all their valleys do, is 23.3 mₑ. Two bands of one spin meet at the edge, to within 5 meV. The other spin's edge lies about 0.47 eV lower.", "The gap of these bands, 1.39 eV, is well under HSE06's, 2.82, so their edges may be other states than the real ones, or have other shapes.", "The remaining notes are on the crystal's structure and ground state.", "The crystal's structure is within 0.1 Å of space group I4/mmm.", "The crystal's relaxation began in space group I4/mmm with 17 atoms in the primitive cell, and didn't keep that symmetry.", "Against the structure on which the magnetic orders were first compared, the lowest one's relaxation shifts atoms by up to 0.04 Å.", "The ground state's band edges weren't searched for again with spin–orbit coupling, so its gap with that may be too wide."], "on_the_method": {"known_error": "We have no test on magnets or on bands as narrow as its electrons' and holes', whose masses depend strongly on the functional and the U, and whose real carriers often hop as small polarons."}}, "run_times": {"this_property": ["r²SCAN+U single point with band energies, 6 runs (34 atoms, 72 k-points, spin-polarised): from 2.6 min (bands at 27 k-points) to 11 min (bands at 160 k-points) on 16 vCPUs (Intel Xeon), summing to 36 min.", "BoltzTraP2, band interpolation and Boltzmann transport (34 atoms, 16 bands, 27 irreducible k-points): 4 s on 4 vCPUs (AMD EPYC).", "Together these used 9.6 vCPU-hours."]}}